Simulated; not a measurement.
{"formula": "LaYO3", "space_group": "Pnma", "property": "barrier to an ion's migration", "of": {"ion": "La", "charge": 3, "mechanism": "vacancy", "path": "the easiest that leads in all three directions"}, "method": {"name": "r²SCAN in a supercell, on paths from nudged elastic bands in the learned potential PET-MAD", "program": "The DFT code, with UPET 0.3.1 and ASE 3.30 for the paths"}, "notes": ["The barrier is the least energy, above the lowest form of one isolated vacancy, at which the hops that were found join into one network in three directions. The energy to make the vacancy, its binding to other defects, and zero-point motion are left out.", "The supercell has 80 atoms and repeats every 11.8 Å, with the crystal's lattice held. The vacancy is made by removing La³⁺, against a uniform background charge, so no polaron goes with it. A real vacancy may take a lower charge than that.", "The potential's own values and the size corrections come from structures that the learned potential PET-MAD relaxed and DFT didn't. The potential was trained on r²SCAN, and has no notion of charge.", "Each energy has its own size correction, for the strain between the defect and its periodic copies, which the potential finds in a cell of 320 atoms. By a sum over point charges, the charge's interaction with its copies makes the barrier too high by about 1.8 eV divided by the static permittivity, which wasn't calculated.", "Fixed settings of the search for hops, unless a run says otherwise: BFGS relaxes the defect's forms to 0.015 eV/Å or for 150 steps, whichever comes first. A band starts with 5 to 9 images between its ends, and has springs of 1 eV/Å² and the improved tangent. FIRE moves it to 0.3 eV/Å or for 25 steps, and then, with its top image climbing and looser limits for the others, to 0.04 eV/Å or for 80 steps. A band that passes a resting place is split there. A top image that hasn't settled is then moved on its own, by BFGS. A hop is given up if its ends relax to other places, if over 0.12 eV/Å is left on its top image, or if an atom jumps over 2.2 Å between images. In a larger cell BFGS relaxes each form and saddle to 0.01 eV/Å or for 110 steps, with a saddle kept from moving along its band. Any band still running 120 minutes into the search is stopped, and so is any relaxation at 180 minutes.", "Fixed settings of DFT's correction of a hop: it takes up to 10 quasi-Newton steps, which start from the potential's force constants and move no atom over 0.2 Å. They end once the next is predicted to change the energy by under 0.02 eV, or 0.06 after the last that is allowed, and that change is added. A saddle whose first forces reach 0.15 eV/Å (rms) is also tested by a step off it, if any step is left.", "The remaining notes are on the crystal's structure and ground state.", "The gap in r²SCAN is typically 20 to 30% too narrow, by our tests."], "caution": "Some of these results are doubtful; see the notes after them.", "values": {"barrier_in_all_three_directions_eV": 3.15, "hops_calculated_in_DFT": [{"between": "two La sites", "length_Å": 4.36, "direction": "along ⟨101⟩", "saddle_above_the_lowest_form_eV": 3.12}, {"between": "two La sites", "length_Å": 4.31, "saddle_above_the_lowest_form_eV": 3.15}], "neighbours_of_the_moving_ion": {"at_the_limiting_saddle": "4 O at 2.24 to 2.46 Å, 2 more O at 3.07 Å and 4 Y at 3.17 to 3.25 Å", "nearest_other_atom_there": "O at 3.74 Å", "nearest_O_there_had_they_not_moved": "1.73 to 2.67 Å", "nearest_O_when_it_is_on_its_lattice_site": "4 at 2.37 to 2.53 Å"}, "size_correction_in_the_barrier_eV": -0.04, "by_the_learned_potential_alone": {"barrier_in_all_three_directions_eV": 3.0, "energies_along_the_limiting_hop_without_size_correction_eV": [0.03, 0.16, 0.55, 1.32, 2.27, 3.04, 2.3, 1.3, 0.52, 0.11, 0.0], "limiting_hop_bows_by_Å": 0.2}}, "structure": {"cell": {"a": 6.089, "b": 8.526, "c": 5.884}, "sites": [["La", "4c", 0.049, 0.25, 0.4843], ["Y", "4a", 0, 0, 0], ["O", "4c", 0.4405, 0.25, 0.6296], ["O", "8d", 0.1937, 0.569, 0.692]], "relaxed_in": "r²SCAN", "starting_structure": "a calculated one from the Materials Project"}, "ground_state": {"method": "r²SCAN", "program": "dft", "energy_above_hull_meV_per_atom": 16, "magnetic_order": "none"}, "notes_on_the_results": {"notes": ["On the potential's vacancy and saddle, r²SCAN found forces of 0.15 eV/Å (rms). Relaxing them in r²SCAN moved atoms by up to 0.12 Å. That took 1 step for the vacancy and 1 step for the saddle.", "The easiest path, which crosses the crystal along a, takes 3.12 eV, by a calculation that rests partly on structures which only the potential relaxed.", "In the supercell the potential has 2.86 eV for the saddle that limits its own easiest path, and on the same structures, with no atom moved, a second potential, PET-OMat, has 2.86 eV.", "The search follows a limited number of forms and hops, and can miss a lower path. Of 6 candidate hops, 3 were followed to a saddle."]}, "run_times": {"this_property": ["The learned potential PET-MAD, relaxations and nudged elastic bands for a vacancy's hops (79 atoms, at least 3 paths, minima and saddles relaxed again with 319 atoms): 8.4 min on 16 vCPUs (Intel Xeon).", "The learned potential PET-MAD, finite-difference Hessian to precondition DFT's steps, 3 runs (79 atoms): 66 to 85 s each on 4 vCPUs (AMD EPYC), summing to 3.7 min.", "r²SCAN single point, 7 runs (79 atoms, 1 k-point, charged cell): 21 to 32 s each on 4 vCPUs, summing to 3.0 min.", "Together these used 2.7 vCPU-hours."]}}